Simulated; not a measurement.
{"property": "XPS core-level shifts at a defect", "host": "bulk 2H-WSe₂", "formula": "WSe2", "space_group": "P6_3/mmc", "defect": "Cl on a site of Se", "symbol": "Cl_Se(+1)", "charge": 1, "series": ["Core-level shifts of the host's atoms around a guest on a site of Se in bulk 2H-WSe₂"], "method": "Every value is calculated by DFT, and not measured, in the plane-wave PAW program VASP 6.6.1. The cell has 120 sites, on the measured lattice (Schutte et al., Journal of Solid State Chemistry, 1987, doi:10.1016/0022-4596(87)90057-0), with one mean-value k-point, a cutoff of 320 eV and the PAW files Cl_GW, Se_GW and W_sv. The start is the lowest state of this charge in an earlier search of many sites, shapes and spins, in r²SCAN and HSE06. Its relaxation is in the meta-GGA r²SCAN, as a closed shell. That state's bonds, charges and core levels are used to choose at most three atoms, within 5.5 Å of the defect. On that structure, r²SCAN, the screened hybrid HSE06 and the GGA PBEsol give each one's binding energy as the difference of two total energies (ΔSCF), without and with a whole core hole. Its electron leaves the cell, the valence electrons relax, and the atoms and the other core electrons are held. The hole has no spin, and there is no spin–orbit coupling. Such an energy holds a constant of the PAW file, so only its shift is given, from a reference in the same supercell. Our own code aligns each cell with the perfect one by its far atoms' core levels, and takes out the potential of a charged defect's images, as Kumagai and Oba's point charges (Phys. Rev. B 89, 195205) in the crystal's calculated static permittivity. Bader charges are from critic2, with the smooth valence density summed in the whole density's basins, so they can differ from all-electron ones. The warm-ups start from neutral atoms' density, which in a charged cell draws a harmless warning from VASP's mixer (BRMIX).", "definitions": "A positive shift is to a higher binding energy. It's that between two peaks of one sample, with one Fermi level, in the limit of few defects. A defect that moves the Fermi level also moves all the peaks together, which isn't counted. A charged defect's own potential is counted, with no screening by free carriers or by a nearby defect of the other sign. The initial-state part is from the Kohn–Sham core level in the ground state, and the screening part is the rest, which is negative where the electrons screen the hole better than at the reference. The final state is the one that an SCF with a closed shell reached, and there are no satellites, widths or intensities. Few atoms lie beside a dilute defect, so a shift doesn't show that its peak could be seen. A small v is a vacancy.", "lab_check": "This method missed its lab check, whose mark was a mean miss of 25%. On 36 shifts of a host's atom with one or two known bonds changed, r²SCAN's mean miss was 0.63 eV, or 56% of the measured shifts' mean size (59% in HSE06 and 52% in PBEsol). Of the 34 that were measured at 0.3 eV or more, it gave 33 the right sign and 1 almost no shift, but it gave the smaller shift of Si–H in silicon the wrong sign. All are lines of O, C, Si, Ge or As, so no metal's line was checked, and none was measured at a lone defect in a bulk crystal. They are of the same bond at a surface, at an interface or in a film, where its strain, screening and charge differ. Our shift was too large in 13 of the 14 where our defect was charged (mostly O–H), and too small in 15 of the 22 where it was neutral. On 6 shifts between two forms of a guest, mostly in heavily doped or implanted samples, r²SCAN's mean miss was 2.55 eV (89%), with every sign right. Most of that miss is from two shifts in SiO₂ between forms of opposite charge, which it made about 2.5 times too large.", "known_error": "In our tests in r²SCAN, a cell about twice as large moved 35 shifts at 16 charged defects by a mean 0.02 eV (1.5% of their mean size) and at most 0.08, and 12 shifts at 6 neutral ones by a mean 0.04 eV (6%) and at most 0.15, at a deep defect in silicon. A cutoff of 600 eV with harder PAW files for the light elements moved 20 shifts by a mean 0.01 eV (0.7%). Like atoms' core levels in the perfect cells differ by up to 0.04 eV, and mostly by under 0.01, so a shift of under 0.1 eV means little. Searching 61 defects again, with three times the random moves, found a lower state at 7 of their 183 stable charges (4%).", "notes": ["Cl's own line isn't given, as this defect is the reference for Cl's other forms in this crystal."], "lines": [{"line": "W 4f", "atom": "W3", "which": "the W whose bonds the defect changes most, or one of several such, which is on or near a site of its own, 2.5 Å from the nearest part of the defect", "neighbours_in_r²SCAN": "1 Cl at 2.47 Å and 5 Se at 2.51 to 2.53 Å", "Bader_charge_in_r²SCAN_e": 1.11, "against": "the line of W in the perfect crystal", "shift_eV": {"r²SCAN": 0.64, "HSE06": 0.66, "PBEsol": 0.61}, "agreement_between_methods": "The three methods agree on the sign. They span 0.05 eV, or 8% of their mean size.", "parts_in_r²SCAN_eV": {"initial_state": 0.66, "screening": -0.02}, "alignment_and_images_included_in_r²SCAN_eV": 0.24, "reference_sites_in_r²SCAN": [{"neighbours": "6 Se at 2.52 Å", "Bader_charge_e": 1.08}]}, {"line": "Se 3d", "atom": "Se5", "which": "of the Se at and around the defect, the one with the largest initial-state shift, which is on or near a site of its own, 3.2 Å from the nearest part of the defect", "neighbours_in_r²SCAN": "3 W at 2.53 Å and 1 Cl at 3.24 Å", "Bader_charge_in_r²SCAN_e": -0.52, "against": "the line of Se in the perfect crystal", "shift_eV": {"r²SCAN": 0.46, "HSE06": 0.47, "PBEsol": 0.44}, "agreement_between_methods": "The three methods agree on the sign. They span 0.03 eV, or 7% of their mean size.", "parts_in_r²SCAN_eV": {"initial_state": 0.46, "screening": 0.0}, "alignment_and_images_included_in_r²SCAN_eV": 0.24, "reference_sites_in_r²SCAN": [{"neighbours": "3 W at 2.52 Å", "Bader_charge_e": -0.54}]}], "structure_in_r²SCAN": {"shape": "One Cl lies on a 3-fold site of Se, with 3 W at 2.47 Å.", "largest_force_eV_per_Å": 0.02, "triplet_above_the_closed_shell_at_this_structure_and_k_point_eV": 1.3, "nearest_and_most_shifted_atoms": {"columns": "atom, x, y and z (Å from the defect's middle), Bader charge (e), and initial-state shift (eV; Se 3d and W 4f) from its own site in the perfect crystal, or for one of the defect's own atoms from its reference", "rows": ["Cl1 0.000 0.000 0.000 -0.56 –", "W2 1.648 -0.951 -1.575 +1.11 +0.66", "W3 0.000 1.903 -1.575 +1.11 +0.66", "W4 -1.648 -0.951 -1.575 +1.11 +0.66", "Se5 0.000 0.001 -3.236 -0.52 +0.46", "Se6 1.636 2.837 0.108 -0.53 +0.39", "Se7 1.640 -2.835 0.108 -0.53 +0.39", "Se8 -1.636 2.838 0.108 -0.53 +0.39", "Se9 3.276 -0.002 0.108 -0.53 +0.39", "Se10 -3.276 -0.001 0.107 -0.53 +0.39", "Se11 -1.640 -2.836 0.107 -0.53 +0.39", "Se12 1.632 -0.946 3.246 -0.55 +0.17", "Se13 -0.007 1.891 3.247 -0.55 +0.17", "Se14 -1.645 -0.947 3.247 -0.55 +0.17", "W15 3.267 1.886 -1.566 +1.08 +0.38", "W16 0.001 -3.773 -1.566 +1.08 +0.38", "Se17 1.649 -2.835 -3.238 -0.51 +0.44", "Se18 1.631 2.846 -3.238 -0.51 +0.44", "Se19 3.280 -0.010 -3.239 -0.51 +0.44", "Se20 -1.631 2.847 -3.238 -0.51 +0.44"]}, "primitive_cell_Å": ["3.2820 0.0000 0.0000", "-1.6410 2.8423 0.0000", "0.0000 0.0000 12.9600"], "supercell_matrix": [[0, -4, 0], [1, 0, 1], [-5, -3, 0]], "nearest_image_Å": 13.1}, "run_times": ["r²SCAN relaxation in VASP, with core levels and a triplet's single point (120 atoms): 706 s on 16 vCPUs (AMD EPYC).", "r²SCAN relaxation of the perfect cell in VASP, with core levels (120 atoms): 341 s on 16 vCPUs (AMD EPYC).", "r²SCAN single point in VASP, and its Bader charges in critic2, 2 runs (120 atoms): 173 to 190 s each on 16 vCPUs (AMD EPYC, Intel Xeon).", "r²SCAN single points without a core hole and with each, in VASP, from a semilocal warm-up, 3 runs (120 atoms): 311 to 597 s each on 16 vCPUs (AMD EPYC).", "HSE06 single point without a core hole, in VASP, from a semilocal warm-up, 2 runs (120 atoms): 880 to 1,001 s each on 16 vCPUs (AMD EPYC).", "HSE06 single point with a core hole, in VASP, from a semilocal warm-up, 4 runs (120 atoms): 1,020 to 1,195 s each on 16 vCPUs (AMD EPYC).", "PBEsol single points without a core hole and with each, in VASP, from a semilocal warm-up, 3 runs (120 atoms): 219 to 283 s each on 16 vCPUs (AMD EPYC, Intel Xeon).", "PBEsol single point without a core hole, in VASP, from a semilocal warm-up (120 atoms): 109 s on 16 vCPUs (AMD EPYC)."]}